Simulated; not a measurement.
{"formula": "C12H14O10", "space_group": "P-1", "property": "orbital make-up of the electronic states", "method": {"name": "r²SCAN+rVV10, with Löwdin's projections of the states", "program": "our DFT code", "known_error": "In our tests on 61 crystals, our DFT code and VASP agreed within 0.05 eV on a centre and 1 point on a share nine times in ten, but another choice of orbitals often changes a share by 10 to 60% of itself, and typically moves a centre by 0.1 eV, or by 0.3 for an early metal's d and 0.7 for a metal's p."}, "notes": ["Our DFT code projects the states on free atoms' orbitals, made orthogonal by Löwdin's method, and our own script averages over energy, so counts and shares are approximate.", "A shell's centre is the mean energy of the middle 80% of its filled states, over all its element's atoms, and its marks are the means around their 10% and 90% points. Its count includes its share of the bonds, so a formally empty shell has one too.", "Energies are from the valence-band top, and states are counted down to −12 eV. A shell may have gaps between its marks, so its centre is a mean and needn't be a level. Weight in a distant band can pull a mark far out, and the centre too.", "The shares of the highest filled and the lowest empty state are means over any states that are degenerate with them. Those within 0.3 eV can differ, since a flatter band nearby can outweigh that state.", "The rest of the states lies in shells that aren't named, such as most elements' outer s, or in no orbital, as between the atoms.", "The remaining notes are on the crystal's structure and ground state.", "In a crystal of molecules, the gap in r²SCAN+rVV10 was typically 35 to 45% narrower than by G₀W₀ in our tests."], "caution": "Some of these results are doubtful; see the notes after them.", "values": {"filled_shells": {"C 2p": {"electrons_per_atom": 2.5, "centre_eV": -4.71, "lower_mark_eV": -8.9, "upper_mark_eV": -0.9}, "H 1s": {"electrons_per_atom": 0.6, "centre_eV": -5.98, "lower_mark_eV": -11.1, "upper_mark_eV": -1.5}, "O 2p": {"electrons_per_atom": 4.7, "centre_eV": -3.48, "lower_mark_eV": -8.1, "upper_mark_eV": -0.5}}, "shares_within_0.3_eV_of_the_valence_band_top_percent": {"O 2p": 53, "C 2p": 43, "H 1s": 2, "the rest": 2}, "shares_within_0.3_eV_of_the_conduction_band_bottom_percent": {"C 2p": 73, "O 2p": 23, "the rest": 3}, "shares_of_the_highest_filled_state_percent": {"O 2p": 63, "C 2p": 33, "H 1s": 2, "the rest": 2}, "shares_of_the_lowest_empty_state_percent": {"C 2p": 74, "O 2p": 22, "H 1s": 1, "the rest": 3}}, "structure": {"cell": {"a": 3.7, "b": 11.019, "c": 15.629, "alpha": 89.55, "beta": 89.36, "gamma": 88.95}, "sites": [["C", "2i", 0.0002, 0.1202, 0.4753], ["C", "2i", -0.0372, 0.08, 0.8755], ["C", "2i", 0.1233, 0.9101, 0.4432], ["C", "2i", 0.1256, 0.0324, 0.4181], ["C", "2i", 0.2378, 0.8057, 0.3881], ["C", "2i", 0.2583, 0.5593, 0.1714], ["C", "2i", 0.2797, 0.0731, 0.3344], ["C", "2i", 0.3143, 0.2949, 0.1076], ["C", "2i", 0.3323, 0.5668, 0.6032], ["C", "2i", 0.3897, 0.523, 0.0845], ["C", "2i", 0.3951, 0.4039, 0.0538], ["C", "2i", 0.4969, 0.6168, 0.0304], ["H", "2i", 0.0093, 0.2149, 0.457], ["H", "2i", 0.0323, 0.1455, 0.1057], ["H", "2i", 0.1547, 0.9255, 0.0604], ["H", "2i", 0.0619, 0.4844, 0.7338], ["H", "2i", 0.1887, 0.7357, 0.277], ["H", "2i", 0.2486, 0.9002, 0.1708], ["H", "2i", 0.1595, 0.1528, 0.8733], ["H", "2i", 0.2806, 0.2093, 0.2562], ["H", "2i", 0.2597, 0.9672, 0.8025], ["H", "2i", 0.2517, 0.6466, 0.6401], ["H", "2i", 0.2265, 0.5753, 0.5383], ["H", "2i", 0.3344, 0.3903, 0.6301], ["H", "2i", 0.3737, 0.4396, 0.3999], ["H", "2i", 0.4851, 0.7087, 0.0543], ["O", "2i", 0.0274, 0.4864, 0.2065], ["O", "2i", 0.1046, 0.2195, 0.0688], ["O", "2i", 0.087, 0.8039, 0.3131], ["O", "2i", 0.1616, 0.1816, 0.3113], ["O", "2i", 0.1364, 0.9657, 0.8584], ["O", "2i", 0.1873, 0.4625, 0.6456], ["O", "2i", 0.3612, 0.6546, 0.2029], ["O", "2i", 0.4492, 0.2786, 0.1781], ["O", "2i", 0.4426, 0.7269, 0.4166], ["O", "2i", 0.5013, 0.0122, 0.2941]], "relaxed_in": "r²SCAN+rVV10", "starting_structure": "a measured one from the Crystallography Open Database"}, "ground_state": {"method": "r²SCAN+rVV10", "program": "our DFT code", "energy_above_hull_meV_per_atom": 165, "magnetic_order": "none"}, "notes_on_the_results": {"notes": ["What a shell has below the lowest energy that is counted, as in the 2s bands of N, O and F, is left out, so its count can be short. That limit may run through a band here, so the marks and centres of H 1s may depend on it.", "The remaining notes are on the crystal's structure and ground state.", "Its volume ends 7% smaller than in the measured structure from which it began. The calculation leaves out thermal and zero-point expansion."]}, "run_times": {"this_property": ["Our DFT code, r²SCAN+rVV10 single point with density of states (72 atoms, 63 k-points, 300-point k-mesh for the density of states): 99 s on 16 vCPUs (AMD EPYC)."]}}